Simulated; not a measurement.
{"formula": "NaGeAsO5", "space_group": "C2/c", "property": "spin–orbit splittings at the band edges", "method": {"name": "r²SCAN with spin–orbit coupling", "program": "dft", "known_error": "In our tests on 11 semiconductors with no atom heavier than tellurium, r²SCAN's split-off energies were typically 5% under the measured ones (in Carrier and Wei, arXiv:cond-mat/0403409), while its gaps are usually too narrow, and its spin splittings have had only one test against measurement (Sakano et al., arXiv:1205.3005)."}, "notes": ["The bands, and so the gap, were made self-consistent with spin–orbit coupling, with no atom moved.", "The crystal has an inversion, which with time reversal keeps every level twofold, so no band's spins are split.", "The remaining notes are on the crystal's structure and ground state.", "The gap in r²SCAN is typically 20 to 30% too narrow, by our tests."], "caution": "The crystal's structure or ground state is in some doubt; see the notes after the results.", "values": {"r²SCAN_gap_without_the_coupling_eV": 2.66, "r²SCAN_gap_with_the_coupling_eV": 2.66, "valence_top_at": "Γ", "conduction_bottom_at": "Γ", "valence_spin_splitting_meV": 0, "valence_spin_splitting_coefficient_α_eV_Å": 0, "conduction_spin_splitting_meV": 0, "conduction_spin_splitting_coefficient_α_eV_Å": 0}, "structure": {"cell": {"a": 6.455, "b": 8.625, "c": 6.822, "beta": 114.02}, "sites": [["Na", "4e", 0, 0.3329, 0.25], ["Ge", "4e", 0, 0.6902, 0.25], ["As", "4a", 0, 0, 0], ["O", "4e", 0, 0.0707, 0.25], ["O", "8f", 0.1083, 0.1935, 0.6033], ["O", "8f", 0.2026, 0.436, 0.9278]], "relaxed_in": "r²SCAN", "starting_structure": "a calculated one from the Open Quantum Materials Database"}, "ground_state": {"method": "r²SCAN", "program": "dft", "energy_above_hull_meV_per_atom": 58, "magnetic_order": "none"}, "notes_on_the_results": {"notes": ["Without the coupling, neither edge is a threefold level that lies clear of the other bands, so no split-off energy is given.", "The remaining notes are on the crystal's structure and ground state.", "The crystal lies 58 meV per atom above another structure of this formula, one from Alexandria in space group C2/c too but with its atoms arranged differently."]}, "run_times": {"this_property": ["r²SCAN+SOC single point with band energies (16 atoms, 63 k-points, with a search for the band edges over many further k-points): 26 s on 16 vCPUs (Intel Xeon)."]}}